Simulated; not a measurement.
{"formula": "Hf6NiP2", "space_group": "P-62m", "property": "plasma frequency and Fermi velocity", "method": {"name": "r²SCAN", "program": "The DFT code and BoltzTraP2 26.3.1", "known_error": "In our tests on 28 metals, its plasma frequencies missed the measured ones by 13% in the median and were mostly too high, most of all in the magnets Fe and FeSn, at 1.7 and 2.6 times the measured."}, "notes": ["BoltzTraP2 interpolated the bands from 120 irreducible k-points. The sums over the Fermi surface are at 300 K, without spin–orbit coupling. The plasma frequency is Drude's, unscreened. All electrons are taken to have one mean free path λ, which isn't calculated. Correlations that make electrons heavier are left out."], "structure": {"cell": {"a": 7.268, "c": 3.525}, "sites": [["Hf", "3f", 0.4124, 0, 0], ["Hf", "3g", 0.7487, 0, 0.5], ["Ni", "1a", 0, 0, 0], ["P", "2d", "1/3", "2/3", 0.5]], "relaxed_in": "r²SCAN", "starting_structure": "a calculated one from the Alexandria database"}, "values": {"plasma_frequency_eV": 3.45, "rms_fermi_velocity_1e5_m_per_s": 3.58, "resistivity_times_mean_free_path_1e-16_ohm_m2": 15.1, "lowest_plasma_frequency_eV": 2.03, "highest_plasma_frequency_eV": 5.24, "resistivity_times_mean_free_path_along_best_axis_1e-16_ohm_m2": 6.62, "resistivity_times_mean_free_path_along_worst_axis_1e-16_ohm_m2": 42.5}, "ground_state": {"method": "r²SCAN", "program": "dft", "energy_above_hull_meV_per_atom": 39, "magnetic_order": "none"}, "notes_on_the_results": {"notes": ["The plasma frequency is 2.03 eV in the ab plane and 5.24 along c, with a root mean square of 3.45. On their own k-mesh, these sums have 0.64 states per eV and atom at the Fermi level.", "The resistivity times λ is 42.5 × 10⁻¹⁶ Ω m² in the ab plane and 6.62 along c, with a harmonic mean of 15.1."]}, "run_times": {"this_property": ["r²SCAN single point with band energies, 2 runs (9 atoms, 396 k-points): 58 s (bands at 56 k-points) and 66 s (bands at 120 k-points) on 4 vCPUs (Intel Xeon).", "r²SCAN single point with band energies (9 atoms, 396 k-points, bands at 320 k-points): 22 s on 16 vCPUs (AMD EPYC).", "BoltzTraP2, band interpolation and Boltzmann transport, 2 runs (9 atoms, 7 bands): 5 s (56 irreducible k-points) and 5 s (120 irreducible k-points) on 4 vCPUs (AMD EPYC).", "Together these used 15 vCPU-minutes."]}}